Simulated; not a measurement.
{"formula": "HfB12", "space_group": "Fm-3m", "property": "plasma frequency and Fermi velocity", "method": {"name": "r²SCAN", "program": "The DFT code and BoltzTraP2 26.3.1", "known_error": "In our tests on 28 metals, its plasma frequencies missed the measured ones by 13% in the median and were mostly too high, most of all in the magnets Fe and FeSn, at 1.7 and 2.6 times the measured."}, "notes": ["BoltzTraP2 interpolated the bands from 455 irreducible k-points. The sums over the Fermi surface are at 300 K, without spin–orbit coupling. The plasma frequency is Drude's, unscreened. All electrons are taken to have one mean free path λ, which isn't calculated. Correlations that make electrons heavier are left out."], "structure": {"cell": {"a": 7.373}, "sites": [["Hf", "4a", 0, 0, 0], ["B", "48i", 0.5, 0.1698, 0.1698]], "relaxed_in": "r²SCAN", "starting_structure": "a calculated one from the Materials Project"}, "values": {"plasma_frequency_eV": 6.79, "rms_fermi_velocity_1e5_m_per_s": 12.2, "resistivity_times_mean_free_path_1e-16_ohm_m2": 13.0}, "ground_state": {"method": "r²SCAN", "program": "dft", "energy_above_hull_meV_per_atom": 52, "magnetic_order": "none"}, "run_times": {"this_property": ["r²SCAN single point with band energies, 2 runs (13 atoms, 432 k-points): 7 s (bands at 35 k-points) and 9 s (bands at 84 k-points) on 4 vCPUs (Intel Xeon).", "r²SCAN single point with band energies, 5 runs (13 atoms, 432 k-points): from 5 s (bands at 320 k-points) to 6 s (bands at 455 k-points) on 16 vCPUs, summing to 27 s.", "BoltzTraP2, band interpolation and Boltzmann transport, 4 runs (13 atoms): from 5 s (2 bands, 35 irreducible k-points) to 9 s (3 bands, 195 irreducible k-points) on 4 vCPUs (AMD EPYC), summing to 27 s.", "Together these used 10 vCPU-minutes."]}}